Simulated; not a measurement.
{"formula": "ScRh8", "space_group": "I4/mmm", "property": "relaxed structure and formation energy", "method": {"name": "r²SCAN", "program": "dft", "known_error": "On alloys and other crystals with few anions or none in our tests, it missed measured formation enthalpies by 0.05 eV per atom and volumes by 1.5% on average. Its competing phases and elements may have used any of our builds. Put on one zero, their energies agreed within 0.13 meV per atom in nine of ten, but about one magnetic run in fifty ended in another state."}, "notes": ["A learned potential took the relaxation's first steps, and DFT finished it. No distortion of lower symmetry was looked for, except any that an order of spins or orbitals brings, so the crystal may be unstable against one.", "The hull is built from a list of measured and predicted phases of these elements, in the same method. Most of those were relaxed by a learned potential and then loosely by DFT, which in a few left the potential's cell as it was.", "In our tests the cohesive energies of 22 transition metals missed by 0.4 eV per atom on average, and a compound carries its elements' errors in proportion.", "The states at the Fermi level are averaged over about 0.1 eV.", "A label such as Rh1 counts that element's sites, in the structure's order.", "The formation energy is relative to hcp Sc (ferromagnetic in r²SCAN, unlike the real metal; the moments lower that metal by about 40 meV per Sc atom) and fcc Rh.", "Our list of phases has no other structure of this formula, so none was compared."], "caution": "Some of these results are doubtful; see the notes after them.", "values": {"formation_energy_eV_per_atom": -0.225, "energy_above_hull_meV_per_atom": 99, "cohesive_energy_eV_per_atom": 5.51, "band_gap_eV": 0.0, "states_at_fermi_level_per_eV_per_atom": 1.26, "unenhanced_sommerfeld_coefficient_mJ_per_K2_per_mol_of_atoms": 2.96, "density_g_per_cm3": 11.24, "volume_Å3_per_atom": 14.26, "magnetic_order": "ferromagnetic", "kind_of_order_is_decided_in_this_method": false, "net_moment_μB_per_formula_unit": 1.38, "dimensions_of_bonding": 3, "is_polar": false, "nearest_neighbours_Å": {"Rh–Rh": 2.66, "Sc–Rh": 2.73}, "neighbours": {"Sc": "12 Rh (4 at 2.73 and 8 at 2.75 Å) [cuboctahedron]", "Rh1": "10 Rh at 2.66 to 2.79 Å and 2 Sc at 2.75 Å [cuboctahedron]", "Rh2": "11 Rh (2 at 2.69, 5 at 2.71 and 4 at 2.72 Å) and 1 Sc at 2.73 Å [cuboctahedron]"}, "shortest_distances_of_other_pairs_Å": {"Sc–Sc": 3.84}, "lowest_mixture_of_other_formulas": [{"formula": "ScRh7", "space_group": "Fm-3m", "share_of_atoms": 0.889, "formation_energy_eV_per_atom": -0.364, "structure_is_from": "Alexandria"}, {"formula": "Rh", "share_of_atoms": 0.111}], "energy_above_that_mixture_meV_per_atom": 99}, "structure": {"cell": {"a": 8.17, "c": 3.845}, "sites": [["Sc", "2a", 0, 0, 0], ["Rh", "8h", 0.3293, 0.3293, 0], ["Rh", "8i", 0.3341, 0, 0]], "relaxed_in": "r²SCAN", "before_relaxation": {"source": "a calculated one from the Open Quantum Materials Database", "space_group": "I4/mmm", "cell": {"a": 8.225, "c": 3.865}, "sites": [["Sc", "2a", 0, 0, 0], ["Rh", "8h", 0.3295, 0.3295, 0], ["Rh", "8i", 0.3338, 0, 0]]}}, "notes_on_the_results": {"notes": ["The magnetic order is undecided, since the lowest states are too close to rank with confidence. DFT often gives a metal weak moments that the real one lacks, so this one's may not be real."]}, "run_times": {"relaxation_and_ground_state": ["The learned potential PET-MAD, first guess at the structure, which DFT may not use (9 atoms): 14 s on 4 vCPUs (AMD EPYC).", "r²SCAN single point, 10 runs: from 8 s (9 atoms, 81 k-points, spin-polarised) to 2.9 min (18 atoms, 160 k-points, spin-polarised, light settings) on 4 vCPUs, summing to 7.0 min.", "r²SCAN single point (18 atoms, 180 k-points, spin-polarised, light settings): 33 s on 16 vCPUs (AMD EPYC).", "r²SCAN relaxation, 2 runs (9 atoms, 320 k-points, spin-polarised, 5 steps): 13 s each on 16 vCPUs (AMD EPYC).", "r²SCAN single point with band energies (9 atoms, 648 k-points, bands at 159 k-points, spin-polarised): 16 s on 16 vCPUs (AMD EPYC).", "Together these used 49 vCPU-minutes."]}}